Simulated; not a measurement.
{"formula": "Ni4RhPt5", "space_group": "P4/mmm", "property": "optical response and colour of a metal", "method": {"name": "r²SCAN", "program": "dft", "known_error": "In our tests on 21 metals, its reflectance near 633 nm missed the measured one by 4 percentage points in the median, but by 19 to 28 in copper, TiN and AuAl₂, and in an earlier test by 38 in VN."}, "notes": ["The spectrum is that of independent particles, without local fields or spin–orbit coupling. The free electrons' damping isn't calculated, but taken as 0.1 eV. The transitions between bands are smeared by 0.1 eV, and their lifetimes, which would smooth peaks and dips, are left out.", "A reflectance is a flat surface's at normal incidence, and the colour is that of its mirror reflection in daylight. They and ε are means over polarisations. The film is free-standing and has that mean ε, and the sunlight is AM1.5G. The sphere is far smaller than the wavelength, and a value for a range is a mean over photon energy.", "These are the figures of the magnetic order that is given, and can change much with that order. The plasma energy and colour can be far off if the moments are false.", "The lowest plasmon is taken as the first energy at which ε₁ rises through zero with an ε₂ under 2, or under 5 if that zero is sharp. The strongest peak of energy loss can lie far higher. Over 8 eV ε₁ often grazes zero, so the plasmon can be many eV wide, and another zero could have counted. Its energy hasn't been tested against measurement.", "The remaining notes are on the crystal's structure and ground state.", "The magnetic orders were compared without spin–orbit coupling, which is strong on Rh, and can change which is lowest.", "r²SCAN can give a metal moments that are too large, or that the real one lacks, and can choose the wrong order."], "values": {"unscreened_plasma_energy_of_free_electrons_eV": 6.66, "least_unscreened_plasma_energy_over_polarisations_eV": 5.82, "polarisation_of_plasmon_and_onset": "across c", "lowest_plasmon_eV": 22.62, "interband_onset_eV": null, "reflectance_percent": {"450 nm": 65, "550 nm": 68, "633 nm": 72, "650 nm": 73}, "permittivity_at_633_nm": {"ε1": -17, "ε2": 24}, "interband_ε2": {"0.5 eV": 87, "0.75 eV": 56, "1 eV": 44, "1.25 eV": 37, "1.5 eV": 34, "2 eV": 22, "3 eV": 13, "5 eV": 5.2}, "plasmonic_quality_−ε1/ε2_at_633_nm": 0.74, "colour_CIELAB": {"L*": 87, "a*": 1, "b*": 3, "C*": 3}, "sunlight_absorbed_by_an_opaque_piece_percent": 26, "daylight_through_a_10_nm_film_percent": 18, "width_of_hyperbolic_range_eV": 0.0, "absorption_of_a_small_sphere_in_water_um2_per_um3": {"400 to 700 nm": 12, "700 to 1350 nm": 2.8}, "mean_interband_ε2_from_800_to_2500_nm": 48}, "structure": {"cell": {"a": 2.714, "c": 18.238}, "sites": [["Ni", "2g", 0, 0, 0.2067], ["Ni", "2g", 0, 0, 0.4022], ["Rh", "1a", 0, 0, 0], ["Pt", "1d", 0.5, 0.5, 0.5], ["Pt", "2h", 0.5, 0.5, 0.109], ["Pt", "2h", 0.5, 0.5, 0.3046]], "relaxed_in": "r²SCAN", "starting_structure": "a calculated one from the Alexandria database"}, "ground_state": {"method": "r²SCAN", "program": "dft", "energy_above_hull_meV_per_atom": 7, "magnetic_order": "ferromagnetic"}, "notes_on_the_results": {"notes": ["The free electrons' plasma energy is 6.66 eV (7.0 across c and 5.8 along c). The plasmon is given for light polarised across c, where the crystal conducts best. That polarisation's ε₁ first rises through zero at 7.96 eV, but with an ε₂ of 3.2 that is too damped to count as a plasmon. With such a loss a zero counts only if its width is under a fifth of its energy, and this one's width is 5.77 eV. The lowest zero that is sharp, or has little loss, is the plasmon at 22.62 eV.", "For light polarised across c, the ε₂ of the transitions between bands is already over 1 at 0.3 eV, the lowest energy that is looked at, so no onset is given. A clear window, in which it stays under 1 just above the plasmon, is looked for only where the plasmon lies under 5 eV.", "The absorption of a small sphere of it in water has no strong, clear peak between 0.5 and 5 eV, but rises to 101 μm² per μm³ by 5 eV. The sphere's plasmon needs ε₁ near −3.5 and a small ε₂.", "From 6.83 eV to 7.95 eV, ε₁ is negative for one polarisation and positive for another. But to count as hyperbolic it has to be larger in size than ε₂ in both, and no such range is 0.05 eV wide. Within that stretch it comes nearest at 7.63 eV, where ε is −0.44 + 3.4i across c and 0.46 + 3.4i along c."]}, "run_times": {"this_property": ["r²SCAN single point with independent-particle optics (10 atoms, 676 k-points, 338-point k-mesh for the optics, 191 bands, k·p interpolation between the k-points, spin-polarised): 5.9 min on 4 vCPUs (AMD EPYC)."]}}